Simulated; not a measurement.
{"material": "amorphous SiO₂/largely crystalline HfO₂ with an oxide layer of 75% Nb and 25% Be", "family": "dipole layers between amorphous silica and largely crystalline hafnia", "design": {"dopant": "Nb", "codopant": "Be", "share": 25}, "added_cations_1e14_per_cm2": {"Be": 1.81, "Nb": 5.44}, "method": "Learned potentials made this structure. NEP89 quenched the two films, and PET-MAD relaxed them, and then, with every mass set to 25 u, melted the middle of the stack at 5000 K, held it at 3200 K for 4.5 ps, cooled it to 1400 K in 9 ps and then to 100 K, and relaxed it. r²SCAN at 500 eV (PAW, Γ point, dipole correction) then relaxed it for up to 12 steps, towards 0.12 eV/Å. Atoms tagged 0 stayed where the potentials put them, and those tagged 2 moved as one body. The undoped stacks' and crystalline oxides' values were calculated beforehand in the DFT code, with the same PAW files. A threshold shift is the vacuum step of a blank, which is the same stack with a layer of HfO₂, less this stack's.", "check_against_measurements": "This method missed its check: for six elements, differences between mean shifts were 0.32 V off, where 0.25 was allowed and predicting no change gives 0.44. That supports a large change's direction, and not its size. The other quantities are unchecked. No measured shift was compared for Be. No measured shift was compared for Nb.", "limits": "There is no silicon channel, gate metal or fixed charge, and the layer was put at the interface by hand. The potentials have no explicit long-range electrostatics. PET-MAD's energies favour large dipoles more than r²SCAN's do, so it probably exaggerates differences between layers. The slab's free faces can set its gap. The melt's height is fixed by an assumed volume for each oxide, which the added thickness mostly repeats.", "note": "This is one small glass. Its step scatters from glass to glass by 0.6 to 1.2 V, depending on the layer, so only the mean of many is a prediction. A state's shares are as the DFT code divides it among the atoms, and another division would give other shares.", "zero_of_the_shifts": "The blank only adds HfO₂ to HfO₂, which should shift nothing, yet its vacuum step lies 0.26 ± 0.05 V from that of the stack with no layer, for an unknown cause. So the zero of these shifts is unsure by about that much, and those from the blank were mostly more negative than the measured ones. This layer's mean shift is negative from the blank and positive from the stack with no layer, so the calculation doesn't show which way it moves a threshold.", "threshold_shift_of_all_cells_V": {"mean": -0.161, "standard_error": 0.064, "cells": 128, "mean_from_the_stack_with_no_layer": 0.104}, "r2SCAN": {"vacuum_step_hafnia_less_silica_eV": -1.16, "slab_gap_eV": 3.132, "highest_filled_state_shares": {"O": 0.95, "Si": 0.0, "Hf": 0.05, "Be": 0.0, "Nb": 0.0}, "lowest_empty_state_shares": {"O": 0.31, "Si": 0.01, "Hf": 0.02, "Be": 0.0, "Nb": 0.66}, "threshold_shift_V": 0.185, "largest_force_left_eV_per_angstrom": 0.108, "dopants": {"Be": {"effective_coordination_number": 3.59, "oxygen_bond_angstrom": 1.612, "share_of_its_oxygens_on_Si": 0.25, "share_of_its_oxygens_on_Hf": 0.62}, "Nb": {"effective_coordination_number": 4.85, "oxygen_bond_angstrom": 1.931, "share_of_its_oxygens_on_Si": 0.27, "share_of_its_oxygens_on_Hf": 0.54}}, "Si_O_Si_bridges": 43, "oxygens_on_one_Si": 10, "O_O_bonds": 0}, "structure_from_the_learned_potentials": {"cell_angstrom": [10.5, 10.5, 29.0], "elements": "O O O O O O Si O Si Si Si O O O O O Si Si Si O O O O O O Si Si Si O O O Si O O O O Si O O O O Si O O O O Si Si O O Si Si O O Si O O O O O Si Si Si Si O O O Si O O O Si O O Hf O O Hf O Hf O O O Hf O Hf O O O O Hf O Hf Hf Hf Hf O O O O O O Hf O O O Hf O Hf O O O O Hf O O Hf Hf O O O Hf O O Hf O Hf O O O Hf Hf O O O Hf Hf O O O O Hf O O Be Nb Nb O O O O O O Nb O O O O Nb O O O O Nb Be Nb O O O", "tags": "1011100110110100010100100110001000010111100100001000111100111110010101012111221222212211122121112112112221111211222212122112211221112212211122211111111111111111111111111", "positions_angstrom": [[7.964, 2.69, 9.643], [5.072, 6.774, 6.34], [5.271, 6.55, 9.99], [6.517, 4.688, 8.747], [9.606, 9.272, 11.666], [7.881, 7.636, 6.003], [1.552, 8.604, 6.345], [5.372, 9.105, 10.077], [4.994, 5.13, 9.24], [4.148, 9.952, 6.178], [8.076, 9.417, 11.091], [2.701, 5.554, 11.219], [2.979, 3.093, 6.247], [1.248, 7.399, 12.323], [3.766, 5.393, 8.07], [9.77, 1.144, 8.434], [4.413, 2.364, 6.478], [3.987, 9.441, 10.823], [8.202, 1.289, 8.838], [4.528, 4.079, 10.402], [1.189, 4.68, 7.829], [5.832, 3.13, 6.17], [1.598, 0.335, 12.15], [2.469, 7.542, 7.21], [9.342, 5.638, 5.282], [1.997, 6.971, 10.962], [2.093, 1.726, 12.873], [9.357, 4.074, 5.728], [6.7, 7.83, 8.194], [0.802, 9.751, 7.209], [0.989, 6.643, 9.739], [0.252, 5.694, 8.69], [4.373, 0.968, 5.63], [9.897, 6.681, 7.689], [2.63, 5.498, 5.747], [7.622, 7.94, 10.557], [3.447, 0.871, 8.632], [4.916, 3.229, 14.887], [0.68, 9.981, 9.854], [7.125, 9.701, 12.371], [5.955, 7.435, 13.796], [7.42, 2.819, 6.45], [1.883, 1.278, 8.448], [6.632, 5.253, 19.704], [0.444, 3.66, 5.64], [4.423, 2.023, 8.067], [1.805, 4.212, 6.372], [0.62, 0.262, 8.448], [4.043, 10.03, 18.385], [3.784, 10.035, 7.77], [9.432, 7.019, 6.149], [6.34, 7.835, 6.617], [2.93, 8.241, 10.57], [9.478, 4.886, 9.41], [6.238, 7.807, 9.718], [4.206, 6.719, 15.543], [8.34, 2.939, 5.042], [7.462, 1.465, 7.384], [4.691, 9.394, 15.394], [3.614, 0.4, 10.191], [3.61, 4.339, 11.752], [7.935, 4.319, 9.575], [0.588, 6.506, 13.512], [3.541, 6.37, 6.795], [8.438, 3.956, 7.126], [7.888, 0.014, 9.838], [2.795, 9.296, 5.472], [9.592, 1.94, 12.978], [5.598, 9.187, 6.052], [9.828, 1.243, 11.538], [0.24, 7.899, 5.606], [0.233, 10.402, 11.338], [7.74, 3.16, 21.94], [3.747, 4.849, 20.331], [10.171, 6.478, 19.132], [8.361, 7.482, 19.544], [7.74, 10.161, 21.94], [3.902, 1.406, 22.437], [8.809, 1.183, 14.11], [1.236, 6.655, 23.532], [7.784, 1.408, 23.897], [10.268, 6.657, 22.138], [10.268, 3.157, 22.14], [7.788, 3.389, 19.821], [2.531, 4.906, 23.908], [1.237, 3.155, 23.532], [7.007, 5.054, 14.162], [1.291, 3.283, 15.728], [8.902, 1.705, 20.298], [7.784, 4.908, 23.895], [6.491, 3.155, 23.526], [6.052, 8.097, 17.633], [9.154, 4.906, 22.424], [10.048, 1.277, 18.71], [2.139, 3.2, 19.784], [5.038, 4.75, 18.597], [0.09, 1.406, 23.953], [9.786, 7.949, 17.495], [6.067, 1.322, 16.733], [5.344, 1.405, 23.958], [10.269, 5.432, 17.437], [1.205, 5.048, 13.612], [1.237, 10.155, 23.533], [0.09, 4.907, 23.954], [2.49, 6.659, 21.951], [1.258, 5.123, 19.689], [2.476, 10.128, 19.71], [6.046, 2.794, 19.104], [4.687, 1.458, 18.344], [10.266, 10.155, 22.141], [9.012, 5.079, 20.306], [9.843, 1.55, 16.522], [5.015, 10.156, 22.145], [6.491, 6.655, 23.526], [2.531, 1.409, 23.909], [5.344, 8.405, 23.958], [0.772, 8.617, 16.322], [9.154, 1.406, 22.425], [4.021, 6.483, 18.294], [2.489, 3.16, 21.949], [7.741, 6.66, 21.939], [2.72, 6.664, 19.848], [0.942, 10.214, 15.215], [2.532, 8.408, 23.906], [3.903, 8.405, 22.435], [8.783, 3.157, 18.086], [7.956, 8.687, 17.82], [5.344, 4.906, 23.957], [7.783, 8.407, 23.894], [7.541, 4.985, 11.074], [1.474, 1.28, 16.224], [7.952, 0.729, 15.896], [0.09, 8.404, 23.954], [5.015, 3.156, 22.145], [9.489, 6.344, 13.004], [6.491, 10.154, 23.527], [9.154, 8.406, 22.424], [1.134, 1.3, 20.087], [3.659, 1.344, 20.189], [3.525, 8.451, 20.38], [5.015, 6.655, 22.143], [3.902, 4.905, 22.436], [2.489, 10.162, 21.95], [1.101, 10.456, 17.923], [0.654, 3.859, 14.376], [4.348, 8.144, 16.83], [5.225, 5.278, 14.823], [3.473, 1.338, 16.663], [7.869, 9.318, 15.836], [4.33, 9.517, 12.429], [6.208, 0.657, 14.313], [1.061, 7.826, 19.595], [4.38, 4.888, 13.08], [8.251, 5.006, 12.805], [9.576, 4.096, 14.974], [2.49, 8.222, 17.135], [0.65, 2.386, 13.432], [8.889, 3.318, 12.538], [4.741, 1.476, 15.168], [2.838, 2.899, 12.032], [0.887, 2.778, 18.126], [3.598, 3.239, 18.36], [0.602, 7.325, 14.88], [10.114, 3.753, 16.724], [7.662, 6.278, 20.33], [5.767, 9.193, 13.63], [5.629, 4.87, 16.628], [2.963, 1.339, 14.181], [8.366, 0.088, 18.072]]}, "structure_after_r2SCAN": {"cell_angstrom": [10.5, 10.5, 29.0], "elements": "O O O O O O Si O Si Si Si O O O O O Si Si Si O O O O O O Si Si Si O O O Si O O O O Si O O O O Si O O O O Si Si O O Si Si O O Si O O O O O Si Si Si Si O O O Si O O O Si O O Hf O O Hf O Hf O O O Hf O Hf O O O O Hf O Hf Hf Hf Hf O O O O O O Hf O O O Hf O Hf O O O O Hf O O Hf Hf O O O Hf O O Hf O Hf O O O Hf Hf O O O Hf Hf O O O O Hf O O Be Nb Nb O O O O O O Nb O O O O Nb O O O O Nb Be Nb O O O", "tags": "1011100110110100010100100110001000010111100100001000111100111110010101012111221222212211122121112112112221111211222212122112211221112212211122211111111111111111111111111", "positions_angstrom": [[7.945, 2.709, 9.61], [5.072, 6.774, 6.34], [5.257, 6.589, 9.973], [6.517, 4.709, 8.725], [9.553, 9.347, 11.696], [7.881, 7.636, 6.003], [1.552, 8.604, 6.345], [5.393, 9.155, 10.069], [5.007, 5.165, 9.224], [4.148, 9.952, 6.178], [8.03, 9.453, 11.099], [2.605, 5.661, 11.01], [2.979, 3.093, 6.247], [1.174, 7.581, 12.162], [3.766, 5.393, 8.07], [9.77, 1.144, 8.434], [4.413, 2.364, 6.478], [4.03, 9.516, 10.846], [8.202, 1.289, 8.838], [4.511, 4.137, 10.389], [1.189, 4.68, 7.829], [5.832, 3.13, 6.17], [1.523, 0.465, 12.036], [2.469, 7.542, 7.21], [9.342, 5.638, 5.282], [1.958, 7.115, 10.836], [1.903, 1.908, 12.691], [9.357, 4.074, 5.728], [6.7, 7.83, 8.194], [0.802, 9.751, 7.209], [0.938, 6.784, 9.633], [0.252, 5.694, 8.69], [4.373, 0.968, 5.63], [9.897, 6.681, 7.689], [2.63, 5.498, 5.747], [7.606, 7.973, 10.568], [3.447, 0.871, 8.632], [4.619, 3.559, 14.757], [0.64, 9.938, 9.826], [7.094, 9.742, 12.387], [5.809, 7.58, 13.974], [7.42, 2.819, 6.45], [1.883, 1.278, 8.448], [6.234, 5.63, 19.424], [0.444, 3.66, 5.64], [4.423, 2.023, 8.067], [1.805, 4.212, 6.372], [0.62, 0.262, 8.448], [3.732, 10.395, 18.154], [3.784, 10.035, 7.77], [9.432, 7.019, 6.149], [6.34, 7.835, 6.617], [2.956, 8.345, 10.518], [9.505, 4.861, 9.405], [6.232, 7.839, 9.718], [3.812, 7.033, 15.345], [8.34, 2.939, 5.042], [7.462, 1.465, 7.384], [4.426, 9.723, 15.237], [3.646, 0.466, 10.195], [3.492, 4.486, 11.627], [7.936, 4.344, 9.579], [0.417, 6.719, 13.309], [3.541, 6.37, 6.795], [8.438, 3.956, 7.126], [7.855, 0.026, 9.83], [2.795, 9.296, 5.472], [9.405, 2.047, 12.732], [5.598, 9.187, 6.052], [9.764, 1.294, 11.349], [0.24, 7.899, 5.606], [0.17, 10.44, 11.276], [7.307, 3.548, 21.613], [3.316, 5.227, 20.016], [9.764, 6.799, 18.783], [7.974, 7.856, 19.218], [7.307, 10.549, 21.614], [3.468, 1.794, 22.11], [8.612, 1.292, 13.862], [0.803, 7.043, 23.205], [7.351, 1.796, 23.57], [9.835, 7.045, 21.812], [9.834, 3.545, 21.814], [7.416, 3.76, 19.491], [2.098, 5.294, 23.582], [0.804, 3.543, 23.206], [6.763, 5.207, 13.924], [0.964, 3.586, 15.481], [8.496, 2.066, 19.948], [7.35, 5.295, 23.568], [6.058, 3.542, 23.2], [5.69, 8.389, 17.411], [8.721, 5.294, 22.098], [9.697, 1.642, 18.399], [1.766, 3.578, 19.47], [4.661, 5.112, 18.324], [-0.343, 1.794, 23.626], [9.352, 8.224, 17.068], [5.773, 1.646, 16.516], [4.911, 1.793, 23.631], [9.884, 5.734, 17.082], [0.986, 5.231, 13.326], [0.804, 10.542, 23.206], [-0.344, 5.295, 23.628], [2.057, 7.047, 21.624], [0.845, 5.495, 19.352], [2.103, 10.503, 19.389], [5.668, 3.174, 18.839], [4.334, 1.821, 18.09], [9.833, 10.543, 21.815], [8.608, 5.461, 19.972], [9.546, 1.891, 16.212], [4.582, 10.543, 21.818], [6.057, 7.042, 23.199], [2.098, 1.797, 23.583], [4.91, 8.792, 23.631], [0.46, 8.889, 16.056], [8.721, 1.794, 22.098], [3.655, 6.837, 18.03], [2.056, 3.548, 21.623], [7.308, 7.047, 21.613], [2.289, 7.041, 19.528], [0.619, 10.459, 14.928], [2.098, 8.796, 23.58], [3.47, 8.793, 22.109], [8.376, 3.483, 17.717], [7.572, 8.98, 17.498], [4.91, 5.293, 23.631], [7.35, 8.795, 23.568], [7.544, 5.114, 11.009], [1.176, 1.551, 15.894], [7.618, 1.054, 15.602], [-0.344, 8.792, 23.628], [4.582, 3.543, 21.818], [9.305, 6.606, 12.894], [6.058, 10.542, 23.2], [8.721, 8.793, 22.098], [0.742, 1.67, 19.772], [3.248, 1.745, 19.886], [3.081, 8.816, 20.057], [4.582, 7.042, 21.817], [3.468, 5.293, 22.11], [2.056, 10.55, 21.624], [0.766, 10.815, 17.612], [0.416, 4.059, 14.076], [3.984, 8.454, 16.622], [5.0, 5.687, 14.622], [3.15, 1.674, 16.431], [7.286, 9.627, 15.437], [4.367, 9.61, 12.436], [5.966, 1.031, 14.073], [0.605, 8.173, 19.233], [4.164, 5.16, 12.942], [8.194, 5.116, 12.792], [9.294, 4.37, 14.561], [2.138, 8.596, 16.987], [0.447, 2.545, 13.23], [8.692, 3.382, 12.274], [4.483, 1.804, 14.95], [2.685, 3.067, 11.888], [0.47, 3.198, 17.865], [3.229, 3.613, 18.055], [0.504, 7.521, 14.694], [9.763, 4.053, 16.403], [7.268, 6.652, 20.019], [5.79, 9.38, 13.732], [5.407, 5.278, 16.414], [2.691, 1.574, 14.051], [8.09, 0.362, 17.66]]}, "run_times": ["melt and quench of 2 cells with the learned potential PET-MAD, 64 runs (169 atoms): 3,645 to 6,798 s each on 4 vCPUs (AMD EPYC).", "r²SCAN relaxation, 128 runs (169 atoms): 113 to 1,267 s each on 16 vCPUs (AMD EPYC, Intel Xeon).", "HSE06 single point, 4 runs (169 atoms): 490 to 841 s each on 16 vCPUs (AMD EPYC, Intel Xeon)."]}